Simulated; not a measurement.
{"formula": "V9Te8", "space_group": "P1", "property": "surface energy and band edges", "of": {"face": "(1 0 0)", "terminations": ["2 Te, with V at 0.38 Å beneath it as cut", "2 Te, with V at 0.43 Å beneath it as cut"]}, "method": {"name": "r²SCAN on a slab, with HSE06 for the band edges that are marked so", "program": "dft", "known_error": "Magnets with a gap are untested, and on ten faces of other crystals ionisation energies were on average 0.8 eV too low in r²SCAN and 0.4 eV off in HSE06, and up to 1.7 and 1.1 too low."}, "notes": ["The slab was started in the crystal's magnetic order, and no other was tried at the face.", "The band edges given are the crystal's own.", "The surface stress is rough: in our test on one face of a metal, it went from 0.8 to 1.9 N/m with the mesh and the thickness.", "The moments are sizes, for each element's outermost atoms, however deep those lie. Each is within a sphere whose radius is about 0.4 of its atom's shortest bond, so a change in that bond at the face changes the value by that alone.", "The cut breaks 5.4 V–Te (2.79 to 2.92 Å) bonds per nm², for the two new faces together.", "The slab's two sides differ, so its energy and stress are their means, and any pair of numbers is in the order of the terminations.", "The slab's atoms weren't shaken in DFT, so any distortion that orders the orbitals at the face may have been missed. In our tests with a U on six faces whose ions have a choice of orbitals, shaking lowered two surface energies, by 12 and 23%.", "The slab is bare and stoichiometric. A learned potential (PET-OMat) chose its cut and starting positions, from which r²SCAN relaxed it, with its middle held. A reconstruction may have been missed.", "The values leave out spin–orbit coupling.", "The remaining notes are on the crystal's structure and ground state.", "r²SCAN can choose the wrong magnetic order, or give one to a crystal that really has none."], "caution": "Some of these results are doubtful; see the notes after them.", "values": {"mean_surface_energy_J_per_m2": 0.27, "ionisation_energy_eV": [5.03, 4.37], "electron_affinity_eV": [4.72, 4.07], "ionisation_energy_hse06_eV": [5.73, 4.68], "electron_affinity_hse06_eV": [4.9, 3.85], "work_function_eV": [4.9, 4.25], "mean_tensile_surface_stress_averaged_over_directions_N_per_m": 0.4, "outer_atoms_move_out_from_slab_middle_A": [{"Te": 0.01}, {"Te": 0.07}], "moment_within_spheres_of_topmost_atoms_μB": [{"V": 1.86}, {"V": 1.83}], "their_moment_within_spheres_in_the_crystal_μB": [{"V": 1.94}, {"V": 1.93}]}, "structure": {"cell": {"a": 7.33, "b": 7.308, "c": 7.928, "alpha": 74.07, "beta": 74.75, "gamma": 85.78}, "sites": [["V", "1a", 0, 0, 0], ["V", "1a", 0.0157, -0.0572, 0.5045], ["V", "1a", 0.0875, 0.7074, 0.8316], ["V", "1a", 0.0862, 0.7027, 0.2572], ["V", "1a", 0.1632, 0.4154, 0.0914], ["V", "1a", 0.1479, 0.4668, 0.5963], ["V", "1a", 0.3682, 0.7855, 0.9515], ["V", "1a", 0.3488, 0.777, 0.4615], ["V", "1a", 0.8004, 0.625, 0.1354], ["Te", "1a", 0.277, 0.0596, 0.664], ["Te", "1a", 0.2908, 0.0435, 0.1573], ["Te", "1a", 0.4331, 0.5114, 0.7615], ["Te", "1a", 0.4257, 0.5016, 0.259], ["Te", "1a", 0.7486, 0.908, 0.8334], ["Te", "1a", 0.7453, 0.8949, 0.3313], ["Te", "1a", 0.8984, 0.3563, 0.4244], ["Te", "1a", 0.8819, 0.3733, 0.9265]], "relaxed_in": "r²SCAN", "starting_structure": "a calculated one from the Materials Project", "slab": {"atoms": 102, "thickness_A": 21.2, "surface_cell": {"a": 9.19, "b": 12.17, "gamma": 94.9}}}, "ground_state": {"method": "r²SCAN", "program": "dft", "energy_above_hull_meV_per_atom": 62, "magnetic_order": "antiferromagnetic"}, "notes_on_the_results": {"notes": ["The slab has next to no gap. That may be because its faces have states of their own or charge passes between them, but also because its d or f electrons have filled other orbitals than in the crystal, so all its values are doubtful.", "HSE06 was run on a mesh that is coarse for a slab with no gap, so its band edges are less sure.", "The remaining notes are on the crystal's structure and ground state.", "The crystal's relaxation moved far from the starting structure.", "The ground state's band edges weren't searched for again with spin–orbit coupling, so its gap with that may be too wide.", "Without a U, the gap in r²SCAN of a compound with moments on an open d shell can be several times too narrow."]}, "run_times": {"this_property": ["The learned potential PET-OMat, first guess at the structure, which DFT may not use (34 atoms): 13 s on 4 vCPUs (Intel Xeon).", "The learned potential PET-OMat, screening and relaxations of candidate slabs, 7 runs: from 9 s (at most 96 atoms) to 3.9 min (at most 138 atoms, 4 faces) on 16 vCPUs, summing to 15 min.", "r²SCAN single point, 12 runs (spin-polarised): from 44 s (34 atoms, 42 k-points) to 9.2 min (170 atoms, 6 k-points, cell with vacuum) on 16 vCPUs (AMD EPYC), summing to 53 min.", "r²SCAN single point (102 atoms, 30 k-points, spin-polarised, cell with vacuum): 21 min on 32 vCPUs (Intel Xeon).", "r²SCAN relaxation in a fixed cell, 3 runs (spin-polarised, cell with vacuum): from 3.9 min (68 atoms, 6 k-points, 5 steps) to 11 min (102 atoms, 12 k-points, 6 steps) on 16 vCPUs (AMD EPYC), summing to 20 min.", "r²SCAN single point with band energies, 3 runs (spin-polarised): from 23 s (34 atoms, 12 k-points, bands at 1 k-point) to 15 min (102 atoms, 30 k-points, bands at 14 k-points, cell with vacuum) on 16 vCPUs (AMD EPYC), summing to 16 min.", "HSE06 single point with band energies, 2 runs (34 atoms, 8 k-points, bands at 2 k-points, spin-polarised): 91 s to 2.1 min each on 32 vCPUs (AMD EPYC).", "PBEsol+U single point (34 atoms, 4 k-points, spin-polarised): 3 s on one H100 GPU.", "PBEsol+U single point, 3 runs (34 atoms, 4 k-points, spin-polarised): 20 to 52 s each on 4 vCPUs, summing to 2.0 min.", "PBEsol+U search for the lowest filling of the orbitals (34 atoms, 4 k-points, spin-polarised, light settings): 2.3 min on 16 vCPUs (AMD EPYC).", "HSE06 single point, with its SCF unconverged (68 atoms, 6 k-points, spin-polarised, cell with vacuum): 27 min on 32 vCPUs (Intel Xeon).", "HSE06 single point (68 atoms, 6 k-points, spin-polarised, cell with vacuum): 6.1 h on 32 vCPUs (Intel Xeon).", "r²SCAN single point, out of memory, 2 runs (170 atoms, 24 k-points, spin-polarised, cell with vacuum): 15 to 16 s each on 16 vCPUs (AMD EPYC).", "Together these used 251 vCPU-hours and 3 s of an H100.", "These runs were for 4 cuts of its faces together."]}}